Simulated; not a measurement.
{"material": "amorphous SiO₂/largely crystalline HfO₂ with an oxide layer of Ba, at 10.9×10¹⁴ cations/cm²", "family": "thinner and thicker dipole layers between amorphous silica and largely crystalline hafnia", "design": {"dopant": "Ba", "codopant": null, "share": 50, "cations": 12}, "added_cations_1e14_per_cm2": {"Ba": 10.88}, "method": "Learned potentials made this structure. NEP89 quenched the two films, and PET-MAD relaxed them, and then, with every mass set to 25 u, melted the middle of the stack at 5000 K, held it at 3200 K for 4.5 ps, cooled it to 1400 K in 9 ps and then to 100 K, and relaxed it. r²SCAN at 500 eV (PAW, Γ point, dipole correction) then relaxed it for up to 12 steps, towards 0.12 eV/Å. Atoms tagged 0 stayed where the potentials put them, and those tagged 2 moved as one body. The undoped stacks' and crystalline oxides' values were calculated beforehand in the DFT code, with the same PAW files. A threshold shift is the vacuum step of a blank, which is the same stack with a layer of HfO₂, less this stack's. The blank's layer has as many cations as this one. What HSE06 adds to the blank is taken from a blank with eight. No cell was tested for whether bonds still join the silica to the hafnia.", "check_against_measurements": "At this dose the method failed its check. With La, Al and Y, mean shifts from the blank were 0.37 V off, where predicting no shift gives 0.29, though the three came out in the measured order. From the stack with no layer, which wasn't the check's zero, they were 0.20 V off. The measured values were interpolated or scaled from other doses, and the other elements and quantities are unchecked at this one. No measured shift was compared for Ba.", "limits": "There is no silicon channel, gate metal or fixed charge, and the layer was put at the interface by hand. The potentials have no explicit long-range electrostatics. PET-MAD's energies favour large dipoles more than r²SCAN's do, so it probably exaggerates differences between layers. The slab's free faces can set its gap. The melt's height is fixed by an assumed volume for each oxide, which the added thickness mostly repeats.", "note": "This is one small glass. Its step scatters from glass to glass by 0.6 to 1.2 V, depending on the layer, so only the mean of many is a prediction. A state's shares are as the DFT code divides it among the atoms, and another division would give other shares.", "zero_of_the_shifts": "The blank only adds HfO₂ to HfO₂, which should shift nothing, yet its vacuum step lies 0.41 ± 0.05 V from that of the stack with no layer, for an unknown cause. So the zero of these shifts is unsure by about that much, and those from the blank were mostly more negative than the measured ones.", "threshold_shift_of_all_cells_V": {"mean": -1.905, "standard_error": 0.092, "cells": 128, "mean_from_the_stack_with_no_layer": -1.495}, "r2SCAN": {"vacuum_step_hafnia_less_silica_eV": 1.364, "slab_gap_eV": 2.732, "highest_filled_state_shares": {"O": 0.94, "Si": 0.0, "Hf": 0.04, "Ba": 0.02}, "lowest_empty_state_shares": {"O": 0.67, "Si": 0.3, "Hf": 0.0, "Ba": 0.03}, "threshold_shift_V": -3.302, "largest_force_left_eV_per_angstrom": 0.108, "dopants": {"Ba": {"effective_coordination_number": 5.28, "oxygen_bond_angstrom": 2.654, "share_of_its_oxygens_on_Si": 0.51, "share_of_its_oxygens_on_Hf": 0.44}}, "Si_O_Si_bridges": 43, "oxygens_on_one_Si": 10, "O_O_bonds": 0}, "structure_from_the_learned_potentials": {"cell_angstrom": [10.5, 10.5, 31.0], "elements": "O O Si O O O O Si O O O Si O O O Si O Si Si O O O O O O O Si O Si Si O O O Si O O Si O Si O Si O O O O Si O O Si O Si O O O O Si O O Si O O Si Si O O Si Si O Si Si O O O Hf O Hf O Hf Hf Hf Hf Hf O O O O O Hf O O O O O O O Hf O Hf O Hf O Hf O O Hf O Hf O Hf O O O Hf O O O O Hf O O O O O Hf O Hf Hf O O O Hf O Hf O O O O Hf O Hf O O O O O O O O Ba Ba Ba Ba O Ba O O O Ba Ba Ba Ba O O O Ba Ba O Ba", "tags": "011101100111100111110100110110010101000001100110000011000111101100001101111222121222221211121211222122211122121111222122121211211211111122222121111111111111111111111111", "positions_angstrom": [[8.967, 6.445, 8.115], [8.164, 10.448, 10.186], [1.509, 2.888, 11.684], [4.796, 7.051, 9.557], [9.405, 0.626, 8.001], [7.68, 0.668, 15.869], [9.187, 5.058, 10.259], [9.169, 3.607, 6.246], [5.308, 5.463, 5.287], [3.352, 9.859, 13.768], [1.961, 7.672, 14.002], [4.359, 0.568, 13.413], [3.793, 8.01, 11.871], [7.286, 8.563, 7.878], [1.901, 3.538, 7.528], [0.662, 0.041, 11.788], [6.069, 2.121, 10.734], [2.044, 4.311, 8.924], [9.489, 10.228, 9.356], [3.118, 9.301, 9.646], [4.008, 9.13, 7.367], [3.629, 4.723, 9.134], [6.119, 5.39, 7.72], [0.86, 5.498, 8.788], [5.53, 9.561, 10.534], [7.644, 2.87, 12.702], [3.455, 10.267, 8.363], [6.738, 4.687, 10.978], [2.658, 8.62, 12.949], [6.698, 5.622, 6.168], [3.082, 10.198, 5.205], [0.26, 0.278, 10.202], [2.336, 0.606, 7.539], [6.525, 10.1, 15.377], [7.866, 4.524, 5.821], [1.658, 1.307, 12.01], [9.377, 0.523, 6.374], [7.292, 7.122, 5.812], [1.704, 3.716, 5.925], [3.676, 7.601, 5.072], [1.979, 0.696, 5.944], [9.869, 0.054, 12.739], [4.268, 0.822, 11.798], [3.804, 6.419, 7.252], [4.608, 0.813, 8.886], [3.717, 3.5, 13.63], [5.191, 3.84, 12.951], [8.884, 2.026, 5.921], [8.414, 7.812, 8.789], [9.402, 3.874, 7.831], [4.685, 5.792, 8.443], [0.396, 0.261, 5.796], [1.546, 3.277, 10.077], [9.577, 5.956, 15.386], [2.661, 4.949, 5.362], [9.754, 5.168, 8.736], [0.123, 4.007, 5.563], [0.112, 3.339, 12.307], [6.35, 3.351, 11.926], [2.768, 3.654, 12.304], [7.692, 7.232, 10.158], [7.172, 8.71, 6.244], [7.923, 5.836, 11.053], [3.879, 1.933, 14.149], [8.358, 9.813, 5.875], [4.127, 9.036, 5.751], [3.829, 6.07, 5.669], [2.122, 2.226, 5.368], [4.302, 8.403, 10.367], [5.176, 0.735, 10.452], [5.762, 9.239, 5.578], [9.749, 8.667, 9.023], [5.224, 9.63, 20.102], [7.488, 3.111, 20.684], [1.707, 2.073, 20.974], [3.875, 9.445, 24.394], [0.373, 5.564, 25.873], [2.122, 1.608, 25.497], [0.438, 8.46, 20.066], [7.37, 4.201, 24.404], [6.075, 5.285, 18.545], [2.123, 6.86, 25.502], [9.113, 5.611, 23.922], [7.375, 8.008, 25.928], [9.111, 0.36, 23.91], [0.373, 8.006, 25.924], [0.405, 7.125, 21.988], [0.372, 4.198, 24.399], [9.361, 2.022, 20.626], [9.442, 7.12, 19.962], [3.541, 2.451, 18.679], [5.626, 8.33, 24.113], [3.779, 4.418, 22.266], [2.122, 5.61, 23.918], [0.409, 10.006, 22.217], [9.119, 6.082, 21.756], [7.37, 2.756, 25.926], [7.372, 9.447, 24.394], [9.119, 3.084, 24.11], [0.335, 3.443, 20.398], [9.122, 8.33, 24.11], [0.371, 9.446, 24.395], [7.367, 0.314, 25.868], [9.084, 4.573, 20.43], [5.591, 5.728, 21.795], [5.514, 4.155, 20.354], [9.118, 1.61, 25.496], [5.621, 3.084, 24.112], [3.851, 8.269, 20.623], [5.624, 5.612, 23.92], [7.375, 1.69, 22.183], [7.422, 3.755, 18.588], [2.276, 0.372, 21.819], [5.15, 6.735, 19.835], [3.874, 0.311, 25.867], [2.124, 3.081, 24.107], [0.373, 2.754, 25.919], [8.988, 0.37, 21.806], [5.62, 0.361, 23.908], [3.873, 8.005, 25.924], [7.259, 6.85, 21.6], [2.123, 8.331, 24.11], [0.523, 8.611, 18.072], [5.624, 6.86, 25.506], [3.902, 6.946, 22.128], [3.607, 3.126, 20.549], [5.62, 1.606, 25.497], [2.287, 9.754, 20.142], [3.864, 9.587, 22.285], [0.364, 0.313, 25.866], [5.78, 0.432, 21.615], [5.287, 10.107, 16.402], [2.064, 5.905, 21.805], [7.39, 9.649, 22.168], [5.032, 4.655, 17.103], [0.438, 4.516, 22.246], [7.369, 5.564, 25.884], [9.121, 6.861, 25.506], [3.869, 2.753, 25.926], [3.873, 4.197, 24.401], [2.12, 0.358, 23.914], [2.136, 4.565, 20.181], [3.872, 5.563, 25.876], [9.402, 9.896, 20.072], [7.29, 8.725, 14.936], [7.25, 6.542, 17.625], [8.271, 6.356, 12.505], [4.074, 1.57, 21.714], [7.307, 8.474, 19.378], [9.452, 1.104, 18.071], [0.48, 5.706, 13.408], [9.592, 5.6, 17.915], [7.258, 4.399, 22.293], [2.54, 4.351, 17.255], [2.177, 7.203, 20.122], [1.486, 9.175, 11.949], [0.296, 3.313, 18.422], [2.603, 10.424, 17.452], [7.626, 9.084, 12.302], [9.521, 1.974, 14.446], [8.894, 2.422, 10.491], [5.882, 0.165, 13.853], [3.098, 4.396, 14.759], [0.516, 0.606, 16.175], [10.24, 8.76, 15.584], [7.057, 6.093, 15.064], [6.455, 1.467, 19.924], [5.771, 1.996, 17.502]]}, "structure_after_r2SCAN": {"cell_angstrom": [10.5, 10.5, 31.0], "elements": "O O Si O O O O Si O O O Si O O O Si O Si Si O O O O O O O Si O Si Si O O O Si O O Si O Si O Si O O O O Si O O Si O Si O O O O Si O O Si O O Si Si O O Si Si O Si Si O O O Hf O Hf O Hf Hf Hf Hf Hf O O O O O Hf O O O O O O O Hf O Hf O Hf O Hf O O Hf O Hf O Hf O O O Hf O O O O Hf O O O O O Hf O Hf Hf O O O Hf O Hf O O O O Hf O Hf O O O O O O O O Ba Ba Ba Ba O Ba O O O Ba Ba Ba Ba O O O Ba Ba O Ba", "tags": "011101100111100111110100110110010101000001100110000011000111101100001101111222121222221211121211222122211122121111222122121211211211111122222121111111111111111111111111", "positions_angstrom": [[8.967, 6.445, 8.115], [8.217, 10.424, 10.17], [1.627, 2.832, 11.64], [4.82, 7.054, 9.527], [9.405, 0.626, 8.001], [7.81, 0.659, 15.709], [9.211, 5.044, 10.256], [9.169, 3.607, 6.246], [5.308, 5.463, 5.287], [3.433, 9.845, 13.731], [2.124, 7.608, 13.994], [4.446, 0.548, 13.374], [3.872, 8.003, 11.839], [7.286, 8.563, 7.878], [1.901, 3.538, 7.528], [0.744, -0.005, 11.729], [6.14, 2.103, 10.698], [2.045, 4.315, 8.922], [9.533, 10.202, 9.336], [3.14, 9.291, 9.638], [4.008, 9.13, 7.367], [3.625, 4.731, 9.122], [6.119, 5.39, 7.72], [0.86, 5.498, 8.788], [5.587, 9.555, 10.467], [7.755, 2.902, 12.618], [3.455, 10.267, 8.363], [6.749, 4.696, 10.93], [2.752, 8.59, 12.94], [6.698, 5.622, 6.168], [3.082, 10.198, 5.205], [0.351, 0.189, 10.131], [2.336, 0.606, 7.539], [6.635, 10.101, 15.276], [7.866, 4.524, 5.821], [1.762, 1.244, 11.899], [9.377, 0.523, 6.374], [7.292, 7.122, 5.812], [1.704, 3.716, 5.925], [3.676, 7.601, 5.072], [1.979, 0.696, 5.944], [9.927, 0.086, 12.629], [4.326, 0.797, 11.76], [3.804, 6.419, 7.252], [4.608, 0.813, 8.886], [3.809, 3.464, 13.566], [5.301, 3.805, 12.943], [8.884, 2.026, 5.921], [8.414, 7.812, 8.789], [9.402, 3.874, 7.831], [4.685, 5.792, 8.443], [0.396, 0.261, 5.796], [1.566, 3.255, 10.041], [9.746, 5.914, 15.206], [2.661, 4.949, 5.362], [9.754, 5.168, 8.736], [0.123, 4.007, 5.563], [0.256, 3.293, 12.299], [6.428, 3.343, 11.881], [2.939, 3.554, 12.178], [7.7, 7.22, 10.143], [7.172, 8.71, 6.244], [7.942, 5.825, 11.037], [3.955, 1.908, 14.111], [8.358, 9.813, 5.875], [4.127, 9.036, 5.751], [3.829, 6.07, 5.669], [2.122, 2.226, 5.368], [4.355, 8.414, 10.341], [5.234, 0.726, 10.43], [5.762, 9.239, 5.578], [9.765, 8.65, 8.961], [5.617, 9.651, 19.87], [7.916, 3.119, 20.49], [2.127, 2.108, 20.803], [4.294, 9.464, 24.173], [0.793, 5.582, 25.653], [2.541, 1.627, 25.276], [0.841, 8.449, 19.878], [7.79, 4.22, 24.183], [6.471, 5.279, 18.354], [2.542, 6.879, 25.281], [9.532, 5.63, 23.701], [7.794, 8.028, 25.708], [9.53, 0.379, 23.69], [0.792, 8.025, 25.704], [0.812, 7.146, 21.768], [0.792, 4.216, 24.178], [9.796, 2.044, 20.466], [9.846, 7.114, 19.757], [3.89, 2.561, 18.478], [6.045, 8.349, 23.892], [4.192, 4.44, 22.038], [2.541, 5.629, 23.698], [0.822, 10.012, 21.99], [9.517, 6.074, 21.55], [7.79, 2.775, 25.706], [7.792, 9.466, 24.173], [9.538, 3.103, 23.889], [0.75, 3.46, 20.2], [9.541, 8.349, 23.889], [0.791, 9.465, 24.174], [7.786, 0.333, 25.647], [9.488, 4.572, 20.203], [6.003, 5.743, 21.586], [5.94, 4.129, 20.14], [9.538, 1.629, 25.275], [6.04, 3.103, 23.892], [4.259, 8.286, 20.399], [6.043, 5.632, 23.699], [7.767, 1.72, 21.98], [7.83, 3.749, 18.338], [2.692, 0.382, 21.607], [5.548, 6.721, 19.615], [4.293, 0.33, 25.646], [2.544, 3.1, 23.886], [0.792, 2.773, 25.698], [9.404, 0.376, 21.596], [6.039, 0.38, 23.688], [4.292, 8.024, 25.703], [7.662, 6.869, 21.381], [2.542, 8.35, 23.889], [0.937, 8.53, 17.872], [6.044, 6.879, 25.286], [4.32, 6.968, 21.911], [3.986, 3.159, 20.378], [6.04, 1.626, 25.276], [2.682, 9.774, 19.919], [4.279, 9.602, 22.056], [0.784, 0.332, 25.646], [6.203, 0.43, 21.398], [5.39, 10.144, 16.279], [2.47, 5.938, 21.604], [7.812, 9.661, 21.93], [5.448, 4.742, 16.844], [0.841, 4.538, 22.024], [7.789, 5.583, 25.663], [9.541, 6.88, 25.285], [4.289, 2.772, 25.705], [4.292, 4.216, 24.18], [2.539, 0.377, 23.693], [2.524, 4.604, 19.971], [4.292, 5.582, 25.655], [9.838, 9.923, 19.838], [7.344, 8.701, 14.846], [7.632, 6.564, 17.474], [8.326, 6.348, 12.47], [4.507, 1.568, 21.447], [7.715, 8.488, 19.233], [9.653, 1.194, 17.958], [0.614, 5.689, 13.306], [9.944, 5.569, 17.727], [7.69, 4.432, 22.069], [2.907, 4.562, 17.204], [2.592, 7.217, 19.909], [1.533, 9.117, 11.966], [0.696, 3.295, 18.219], [2.832, 10.525, 17.283], [7.718, 9.072, 12.311], [9.729, 1.978, 14.448], [9.016, 2.384, 10.537], [5.979, 0.149, 13.742], [3.129, 4.385, 14.632], [0.64, 0.566, 15.979], [10.448, 8.7, 15.555], [7.173, 6.08, 14.988], [7.015, 1.392, 19.676], [6.062, 2.002, 17.383]]}, "run_times": ["melt and quench of 2 cells with the learned potential PET-MAD, 64 runs (168 atoms): 2,013 to 5,289 s each on 4 vCPUs (AMD EPYC, Intel Xeon).", "r²SCAN relaxation, 127 runs (168 atoms): 137 to 1,746 s each on 16 vCPUs (AMD EPYC, Intel Xeon).", "HSE06 single point, 4 runs (168 atoms): 495 to 1,125 s each on 16 vCPUs (AMD EPYC, Intel Xeon).", "r²SCAN relaxation (168 atoms): 643 s on 16 vCPUs (AMD EPYC)."]}